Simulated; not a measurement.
{"formula": "GaP", "space_group": "F-43m", "property": "a dopant's or impurity's charge states, levels and formation energy", "of": {"defect": "interstitial Na"}, "series": ["Guests between the atoms in GaP (F-43m)", "Na between the atoms in different crystals"], "results": {"r²SCAN": {"method": {"name": "r²SCAN supercell at one k-point, searched from several starting structures in PBEsol, corrected for its size, and set against HSE06's band edges, with the energies of the states that are stable or nearly so from a larger supercell of 128 atoms", "program": "VASP 6.6.1 for the supercells and the alignment of the band edges, and our DFT code for the host's permittivities, gap in HSE06 and competing phases, with our own scripts for the search, the relaxations and the size correction", "known_error": "As it's run here, against 10 measured levels of interstitials (all in Si or Ge), this method was 0.08 eV off on average, or 7% of the gap (18% at worst), where guessing mid-gap is 27% off. Any that it didn't find in the gap (2) count as at its edge. That passed our mark. The tests of the method as it's run here weren't blind: the calculation, and our rules for which values count, were refined after results on those cases had been seen, though nothing was fitted to them. Formation energies were checked only for 8 interstitial 3d metals in Si, and were 0.43 eV (16%) from measured ones on average, and mostly too low.", "formation_energies": "They are VASP's, all raised by 0.05 eV, which is our DFT code's difference from it on single points at a charge of +1, each with its own elements. That is because VASP's PAW files here are lighter."}, "values": {"host_band_gap_in_HSE06_eV": 2.26, "stable_charges": [1, 0], "transition_levels": [{"charges": "+1/0", "rests_on": "a hydrogen-like model with r²SCAN's band mass", "above_valence_band_eV": 2.23, "below_conduction_band_eV": 0.03, "kind": "shallow donor"}], "formation_energy_with_fermi_level_at_valence_band_top_eV": {"+1": 0.62, "0": 2.85}, "formation_energy_with_fermi_level_in_mid_gap_eV": 1.75, "growth_for_these_energies": {"favours_the_defect": "most", "chemical_potentials_from_elements_at_0_K_eV": {"Na": -0.46}, "in_equilibrium_with": ["solid NaGaP from Alexandria"]}}, "bader_charges": {"method": "Bader's partition of r²SCAN's density in our DFT code, on VASP's structures and spins, in units of e. They are usually much smaller than formal charges.", "by_the_cell's_charge": {"+1": {"guest": 0.79, "nearest_neighbours": [{"element": "Ga", "count": 4, "mean_charge": 0.85, "in_the_perfect_crystal": 0.92}, {"element": "P", "count": 6, "mean_charge": -0.96, "in_the_perfect_crystal": -0.92}]}}}, "second_code": {"method": "Our DFT code repeated the stable states in r²SCAN as single points on VASP's structures and spins, with its own PAW files and its own energies of the elements. It then searched each for a lower electronic state, with the spin free and the atoms held. The structures, the band edges, any change in a larger supercell and any hydrogen-like estimate are taken from the first calculation, so those aren't checked.", "formation_energy_from_the_elements_in_mid_gap": {"VASP_eV": 1.24, "dft_eV": 1.29, "difference_as_percent": 4.0}, "search_by_charge": {"+1": "It found no state more than 0.05 eV lower."}}}, "HSE06": {"method": {"name": "HSE06 supercell at one k-point, with the atoms relaxed from where r²SCAN left them after a search in PBEsol, and corrected for its size, with r²SCAN's changes of energy in a larger supercell of 128 atoms", "program": "Our DFT code, after the semilocal runs in VASP 6.6.1, with our own scripts for the search, the relaxations and the size correction", "known_error": "As it's run here, against 9 measured levels of interstitials (all in Si or Ge), this method was 0.13 eV off on average, or 12% of the gap (28% at worst), where guessing mid-gap is 26% off. Any that it didn't find in the gap (2) count as at its edge. That missed our pass mark, since it lacked over a fifth of the levels. It gave no value for 1 more. The tests of the method as it's run here weren't blind: the calculation, and our rules for which values count, were refined after results on those cases had been seen, though nothing was fitted to them."}, "values": {"host_band_gap_eV": 2.26, "stable_charges": [1, 0], "transition_levels": [{"charges": "+1/0", "rests_on": "a hydrogen-like model with r²SCAN's band mass", "above_valence_band_eV": 2.23, "below_conduction_band_eV": 0.03, "kind": "shallow donor"}]}}, "DD-RSH-CAM": {"method": {"name": "DD-RSH-CAM supercell at one k-point, with the atoms relaxed from where r²SCAN left them after a search in PBEsol, and corrected for its size, with r²SCAN's changes of energy in a larger supercell of 128 atoms", "program": "Our DFT code, after the semilocal runs in VASP 6.6.1, with our own scripts for the search, the relaxations and the size correction", "known_error": "As it's run here, against 9 measured levels of interstitials (all in Si or Ge), this method was 0.23 eV off on average, or 20% of the gap (54% at worst), and mostly too high, where guessing mid-gap is 26% off. Any that it didn't find in the gap (2) count as at its edge. That missed our pass mark, since it lacked over a fifth of the levels. It gave no value for 1 more. The tests of the method as it's run here weren't blind: the calculation, and our rules for which values count, were refined after results on those cases had been seen, though nothing was fitted to them."}, "values": {"host_band_gap_eV": 2.31, "stable_charges": [1, 0], "transition_levels": [{"charges": "+1/0", "rests_on": "a hydrogen-like model with r²SCAN's band mass", "above_valence_band_eV": 2.28, "below_conduction_band_eV": 0.03, "kind": "shallow donor"}]}}}, "agreement": "The functionals r²SCAN, HSE06 and DD-RSH-CAM agree that this defect can turn positive (a donor level), and that it is stable at a charge of +1 and 0. A level counts here however deep it is, and needn't dope the crystal. The one level that can be compared is (+1/0): r²SCAN, HSE06 and DD-RSH-CAM make it shallow by the same hydrogen-like model, and differ by under 1% of the gap. These results aren't independent: the hybrids start from r²SCAN's structures and spins, or from each other's, and try no other charge, and r²SCAN takes HSE06's band edges.", "formation_energy_from_the_elements_in_mid_gap": {"about": "The guest comes from its element at 0 K, and any atom that it replaces returns to its own, so no compound limits their chemical potentials. The Fermi level is in the middle of HSE06's gap, and each method has its own lowest charge there. The elements have r²SCAN's structures and magnetic orders in each method, but for weak moments and moves worth under 0.05 eV, and any change that r²SCAN found in a larger supercell is added in each. Unless it's noted otherwise, the r²SCAN and rev-vdW-DF2 values are VASP's, shifted by our DFT code's difference from it on single points in r²SCAN. The HSE06 value comes from the same code and supercells as its levels, with no dispersion forces. The rev-vdW-DF2 value comes from single points in VASP on r²SCAN's structures and spins, at each charge within 0.5 eV of the lowest in r²SCAN. HSE06's and rev-vdW-DF2's formation energies haven't been checked against measurements.", "r²SCAN": {"program": "VASP, shifted towards our DFT code", "charge": 1, "energy_eV": 1.29}, "HSE06": {"program": "our DFT code", "charge": 1, "energy_eV": 1.46, "by_charge_with_fermi_level_at_valence_band_top_eV": {"+1": 0.33}}, "rev-vdW-DF2": {"program": "VASP, shifted towards our DFT code", "charge": 1, "energy_eV": 1.45}, "agreement": {"on_the_sign": "they agree", "spread_eV": 0.17, "spread_as_percent_of_the_mean_size": 12}}, "explaining_quantities": {"about": "These are for the first supercell, and the charges that came out stable, except those whose energy is only an estimate. Each functional relaxes from the last one's structure, and stops once it's predicted to gain under 8 meV more (16 in r²SCAN, after its first step), so distances may be a few hundredths of an Å off its own minimum, or still the last one's. One k-point can split bonds that should be equal, by as much as 6% for a soft centre in a narrow gap, and so a splitting of that size doesn't show a real distortion. A guest's move off its site may be false too. Orbitals are Kohn–Sham ones at the supercell's one k-point, which misses the band edges, and count from that functional's own valence-band top with no correction for the cell's charge, so they aren't transition levels. The nearest atoms needn't all be bonded.", "host_band_edges_on_r²SCAN's_structure_with_the_mean_potentials_aligned": {"r²SCAN": {"valence_band_top_eV": 0.0, "conduction_band_bottom_eV": 1.85}, "HSE06": {"valence_band_top_eV": -0.25, "conduction_band_bottom_eV": 2.01}}, "host_static_permittivity_in_r²SCAN_principal_values": [11.4, 11.4, 11.4], "r²SCAN": {"moments_and_shares": "within VASP's atomic spheres", "by_charge": {"+1": {"no_atom_moved_in_this_functional": true, "nearest_atoms_Å": {"Ga": [2.53, 2.54, 2.55, 2.55], "P": [2.73, 2.74, 2.74, 2.74, 2.74, 2.75]}, "largest_move_of_a_host_atom_Å": 0.19, "the_cell's_moment_μB": 0, "highest_filled_orbital": {"eV": -0.15, "percent_on_the_guest": 0}, "lowest_empty_orbital": {"eV": 2.18, "percent_on_the_guest": 1}}}}, "HSE06": {"moments_and_shares": "Hirshfeld's and Voronoi's, in our DFT code", "by_charge": {"+1": {"nearest_atoms_Å": {"Ga": [2.53, 2.53, 2.54, 2.54], "P": [2.74, 2.75, 2.75, 2.75, 2.75, 2.75]}, "largest_move_of_a_host_atom_Å": 0.18, "the_cell's_moment_μB": 0, "highest_filled_orbital": {"eV": -0.21, "percent_on_the_guest": 0}, "lowest_empty_orbital": {"eV": 2.62, "percent_on_the_guest": 1}}}}, "DD-RSH-CAM": {"moments_and_shares": "Hirshfeld's and Voronoi's, in our DFT code", "by_charge": {"+1": {"no_atom_moved_in_this_functional": true, "nearest_atoms_Å": {"Ga": [2.53, 2.54, 2.55, 2.55], "P": [2.73, 2.74, 2.74, 2.74, 2.74, 2.75]}, "largest_move_of_a_host_atom_Å": 0.19, "the_cell's_moment_μB": 0, "highest_filled_orbital": {"eV": -0.2, "percent_on_the_guest": 0}, "lowest_empty_orbital": {"eV": 2.68, "percent_on_the_guest": 1}}}}}, "structure": {"host": {"relaxed_in": "r²SCAN", "relaxed_by": "our DFT code", "cell": {"a": 5.452}, "sites": [["Ga", "4a", 0, 0, 0], ["P", "4c", 0.25, 0.25, 0.25]], "starting_structure": "a measured one from the Crystallography Open Database"}, "defect_in_r²SCAN": {"supercell_vectors_Å": [[-8.178, 0.0, 8.178], [0.0, 8.178, 8.178], [-8.178, 8.178, 0.0]], "the_16_nearest_atoms_from_the_guest_by_charge_Å": {"+1": [["Ga", -1.46, -1.46, 1.46], ["Ga", 1.47, -1.46, -1.46], ["Ga", 1.47, 1.47, 1.47], ["Ga", -1.46, 1.48, -1.48], ["P", -2.73, 0.01, -0.01], ["P", 0.01, 0.0, 2.74], ["P", 0.01, 0.01, -2.74], ["P", 0.01, 2.74, 0.0], ["P", 0.01, -2.74, 0.0], ["P", 2.75, 0.0, 0.0], ["Ga", -4.08, -1.37, -1.37], ["Ga", -4.08, 1.38, 1.37], ["Ga", -1.36, -1.37, -4.09], ["Ga", -1.36, 1.37, 4.09], ["Ga", -1.36, -4.09, -1.37], ["Ga", -1.36, 4.1, 1.37]]}}}, "notes": {"on all the methods": ["Charges from +1 to −1 were calculated, in a supercell of 54 atoms whose images lie 11.6 Å apart. There, at one mean-value k-point, away from Γ, VASP relaxed 20 defect structures with PBEsol, and then, with r²SCAN, the best at each charge that the defect held. A relaxation stops, often at its first step in the second functional, once it is predicted to gain under 4 meV more in the first or 8 meV in the second (16 after its first step), and that gain is counted. One that runs out of steps may have up to 50 meV left. The size correction (after Kumagai and Oba) uses a static permittivity of 11.4. Of the structures in PBEsol, 12 began from random places, at a charge of +1. Where PBEsol left other forms near the best there, the lowest few were relaxed in r²SCAN too. That stage found no clearly lower state that is counted.", "Only its likeliest places and some random ones were calculated, so a lower one may have been missed.", "A guest that takes a host atom's site, and leaves that atom between the others, can count as this defect too, but the search often misses such forms. The values aren't compared with those of the two as separate defects, which may cost less.", "Only the nearest neighbours are listed, so longer bonds may be left out.", "Every value leaves out spin–orbit coupling, which in r²SCAN narrows the host's gap by 0.03 eV (1%).", "The host was relaxed with its symmetry kept. On a coarser k-mesh that both codes took, VASP's gap with the supercell's PAW files differs from our DFT code's in HSE06 by +0.000 eV (+0.0%), and in DD-RSH-CAM by +0.011 eV (+0.5%).", "DD-RSH-CAM's share of exact exchange comes from the electronic permittivity in r²SCAN, and wasn't made self-consistent. Fitted to the screening in the random-phase approximation on r²SCAN's bands, its inverse range is 1.25 Å⁻¹.", "The search can still miss a lower structure. In 91 settled defects of a random sample, twelve further random starting structures at each charge that they held lowered the least energy at some Fermi level by over 0.1 eV in 11, in r²SCAN's first supercell. The median of those falls was 0.4 eV (17% of the gap), and the largest 1.9 eV. Counting unstable charges too, 27 of 424 states fell by over 0.1 eV. This record's values include no such further random structures.", "To scale any error here, 0.1 eV is 4.4% of this crystal's gap in HSE06. The tests and other runs of ours that the methods' notes cite mostly used earlier builds of the programs."], "on r²SCAN": ["Aligned by the mean electrostatic potential, HSE06's valence-band top lies 0.25 eV below r²SCAN's, and its conduction-band bottom 0.16 eV above r²SCAN's, whose gap is 1.85 eV with the supercell's settings. Unless it is said below, a deep level stays put while those edges move, so its depth changes by that edge's shift.", "With r²SCAN, VASP also relaxed the states that are stable or nearly so in a larger supercell, of 128 atoms whose images lie 15.4 Å apart, and corrected them likewise. That changed their energies by −0.03 eV at +1. The results include those changes, while the structures are the first cell's. Any other charge takes the change of the nearest one that was repeated. Counting from the valence-band top, the first cell alone gave (+1/0) shallow, about 0.034 eV from the conduction-band bottom by a hydrogen-like model.", "The level (+1/0) is shallow: no deeper state of its electron was found by a search that began in PBEsol, and a hydrogen-like model with a calculated band mass of 0.32 free-electron masses binds it by roughly 0.034 eV.", "At a charge of +1, it has 4 Ga at 2.54 Å and 6 P at 2.74 Å.", "From its element at 0 K, whatever else that would form, it costs 0.46 eV less.", "The chemical potentials rest on energies at 0 K in r²SCAN, by our DFT code, of the elements, the host and any competing phases, each relaxed within its symmetry and searched for lower magnetic states in small cells. Those phases were picked from lists of known and predicted crystals by earlier calculations and learned potentials' estimates, so one may have been missed. Unmeasured cells that seem to be only the host with a little of the guest weren't counted.", "The potentials depend on a compound of which our lists have no measured structure. If it isn't really so stable, the defect would usually cost less."], "on HSE06": ["Our DFT code then relaxed the perfect cell and two of the defect's structures in HSE06, on the same lattice. The perfect cell's atoms hardly moved. The valence-band top is the perfect cell's highest level, moved by HSE06's step from its k-point to the true top, and the gap of 2.3 eV is HSE06's by our DFT code.", "At each structure's end our DFT code searched for a lower electronic state, with the net spin free. The atoms were held in that search, so it can miss a state that is lower only once they have moved. For the states that count it found none more than 0.03 eV lower.", "With r²SCAN, VASP also relaxed the states that are stable or nearly so in a larger supercell, of 128 atoms whose images lie 15.4 Å apart, and corrected them likewise. That changed their energies by −0.03 eV at +1. HSE06 wasn't run in that cell, and its energies at those charges are given the same changes. Any other charge takes the change of the nearest one that was repeated.", "As the Fermi level rises through the gap, the defect's charge goes from +1 to 0. (+1/0) is shallow: no deeper state of its electron was found, and a hydrogen-like model with a calculated band mass of 0.32 free-electron masses binds it by roughly 0.034 eV. No negative state was found to be stable in the gap.", "Counting from the valence-band top, the study from r²SCAN's energies, in the same gap, has (+1/0) shallow, about 0.034 eV from the conduction-band bottom by a hydrogen-like model.", "At a charge of +1, it has 4 Ga at 2.54 Å and 6 P at 2.75 Å.", "In HSE06 some of the charge is in a band at a charge of 0, so that state is left out.", "The defect's own relaxation in HSE06 gained 0.00 eV at +1.", "These further numbers aren't settled. A state at a charge of 0 isn't counted, since some of the charge is in a band. If it is counted, then by HSE06's own states, at +1 and 0, (+1/0) lies 0.09 eV inside the conduction band. The energy of so spread an electron depends on the cell. At its one k-point, the perfect crystal's lowest empty level lies 0.43 eV above the conduction-band bottom, and the electron gains up to 0.12 eV by exchange with itself.", "A shallow level's depth isn't the hybrid's own, since the model takes the mass and permittivity that the study in r²SCAN used."], "on DD-RSH-CAM": ["Our DFT code then relaxed the perfect cell and two of the defect's structures in DD-RSH-CAM, on the same lattice. The perfect cell's atoms hardly moved. The valence-band top is the perfect cell's highest level, moved by DD-RSH-CAM's step from its k-point to the true top, and the gap of 2.3 eV is DD-RSH-CAM's by our DFT code. DD-RSH-CAM's share of exact exchange falls from 100% at short range to 11% at long range, which is the inverse of the crystal's electronic permittivity, and is half way between at 0.4 Å.", "At each structure's end our DFT code searched for a lower electronic state, with the net spin free. The atoms were held in that search, so it can miss a state that is lower only once they have moved. For the states that count it found none more than 0.03 eV lower.", "With r²SCAN, VASP also relaxed the states that are stable or nearly so in a larger supercell, of 128 atoms whose images lie 15.4 Å apart, and corrected them likewise. That changed their energies by −0.03 eV at +1. DD-RSH-CAM wasn't run in that cell, and its energies at those charges are given the same changes. Any other charge takes the change of the nearest one that was repeated.", "As the Fermi level rises through the gap, the defect's charge goes from +1 to 0. (+1/0) is shallow: no deeper state of its electron was found, and a hydrogen-like model with a calculated band mass of 0.32 free-electron masses binds it by roughly 0.034 eV. No negative state was found to be stable in the gap.", "Counting from the valence-band top, the study from r²SCAN's energies, in HSE06's gap of 2.3 eV, has (+1/0) shallow, about 0.034 eV from the conduction-band bottom by a hydrogen-like model.", "At a charge of +1, it has 4 Ga at 2.54 Å and 6 P at 2.74 Å.", "In DD-RSH-CAM some of the charge is in a band at a charge of 0, so that state is left out.", "The defect's own relaxation in DD-RSH-CAM gained 0.00 eV at +1.", "These further numbers aren't settled. A state at a charge of 0 isn't counted, since some of the charge is in a band. If it is counted, then by DD-RSH-CAM's own states, at +1 and 0, (+1/0) lies 0.01 eV inside the conduction band. The energy of so spread an electron depends on the cell. At its one k-point, the perfect crystal's lowest empty level lies 0.43 eV above the conduction-band bottom, and the electron gains up to 0.19 eV by exchange with itself.", "A shallow level's depth isn't the hybrid's own, since the model takes the mass and permittivity that the study in r²SCAN used."]}, "run_times": ["HSE06 single point, with a search for lower states, in our DFT code (54 atoms): 87 s on 8 vCPUs (AMD EPYC).", "HSE06 relaxation, with a search for lower states, in our DFT code, 3 runs (54 to 55 atoms): 44 to 413 s each on 8 vCPUs (AMD EPYC, Intel Xeon).", "HSE06 band edges of the host in our DFT code (2 atoms): 6 s on 16 vCPUs (AMD EPYC).", "DD-RSH-CAM single point, with a search for lower states, in our DFT code (54 atoms): 125 s on 8 vCPUs (AMD EPYC).", "DD-RSH-CAM relaxation, with a search for lower states, in our DFT code, 3 runs (54 to 55 atoms): 57 to 258 s each on 8 vCPUs (AMD EPYC, Intel Xeon).", "DD-RSH-CAM band edges of the host in our DFT code (2 atoms): 6 s on 16 vCPUs (AMD EPYC).", "HSE06 single point of a reference in our DFT code (1 atoms): 14 s on 8 vCPUs (AMD EPYC).", "r²SCAN single point, with a search for lower states, in our DFT code, 2 runs (54 to 55 atoms): 28 to 61 s each on 8 vCPUs (AMD EPYC, Intel Xeon).", "r²SCAN single point of a reference in our DFT code (1 atoms): 6 s on 8 vCPUs (AMD EPYC)."]}